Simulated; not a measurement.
{"formula": "C13H8AgF3N2O3S2", "space_group": "P-1", "property": "band gap", "method": {"name": "HSE06, without phonons or spin–orbit coupling, but for the values that name the coupling", "program": "dft", "known_error": "In our tests on 80 compounds of Cu or Ag, HSE06 missed the measured gap by 0.35 eV on average, and was usually too narrow."}, "notes": ["Coordinates of k are in the reciprocal axes of the conventional cell."], "values": {"band_gap_eV": 3.41, "gap_type": "indirect", "valence_top_at": "zone-boundary point k = (0, 0.5, 0)", "conduction_bottom_at": "zone-boundary point k = (0.5, 0, 0)", "least_direct_gap_eV": 3.45, "least_direct_gap_at": "zone-boundary point k = (0, 0.5, −0.5)", "band_gap_with_spin_orbit_eV": 3.39}, "structure": {"cell": {"a": 7.96, "b": 9.724, "c": 10.218, "alpha": 110.65, "beta": 100.42, "gamma": 97.08}, "sites": [["Ag", "2i", 0.2142, 0.3489, 0.3733], ["C", "2i", 0.0125, 0.9818, 0.1951], ["C", "2i", 0.0036, 0.7646, 0.3216], ["C", "2i", 0.1, 0.1565, 0.8742], ["C", "2i", 0.1054, 0.2633, 0.811], ["C", "2i", 0.1227, 0.0123, 0.3291], ["C", "2i", 0.1188, 0.9028, 0.3901], ["C", "2i", 0.2488, 0.5283, 0.1767], ["C", "2i", 0.3257, 0.6336, 0.1313], ["C", "2i", 0.3305, 0.1374, 0.5305], ["C", "2i", 0.3881, 0.7998, 0.833], ["C", "2i", 0.4377, 0.6383, 0.4013], ["C", "2i", 0.4667, 0.7437, 0.2255], ["C", "2i", 0.474, 0.2534, 0.6361], ["O", "2i", 0.1065, 0.6209, 0.8111], ["O", "2i", 0.113, 0.7081, 0.6149], ["O", "2i", 0.2898, 0.5266, 0.6436], ["N", "2i", 0.2407, 0.1446, 0.4125], ["N", "2i", 0.3042, 0.5306, 0.3096], ["H", "2i", 0.0147, 0.0667, 0.149], ["H", "2i", -0.0004, 0.682, 0.37], ["H", "2i", 0.1371, 0.4414, 0.1077], ["H", "2i", 0.187, 0.1818, 0.9781], ["H", "2i", 0.1964, 0.3701, 0.8654], ["H", "2i", 0.2735, 0.6295, 0.0243], ["H", "2i", 0.4743, 0.639, 0.5091], ["H", "2i", 0.4694, 0.1739, 0.8081], ["S", "2i", 0.2033, 0.6463, 0.7115], ["S", "2i", 0.2726, 0.9706, 0.5525], ["F", "2i", 0.3308, 0.9179, 0.9122], ["F", "2i", 0.4863, 0.7522, 0.9232], ["F", "2i", 0.4915, 0.8459, 0.7605]], "relaxed_in": "r²SCAN+rVV10", "starting_structure": "a measured one from the Crystallography Open Database"}, "ground_state": {"method": "r²SCAN+rVV10", "program": "dft", "energy_above_hull_meV_per_atom": 294, "band_gap_eV": 2.51, "magnetic_order": "none"}, "notes_on_the_results": {"notes": ["The gap with spin–orbit coupling is HSE06's, less the 0.02 eV that the coupling takes from the gap in r²SCAN on this structure.", "The remaining notes are on the crystal's structure and ground state.", "Its volume ends 6% smaller than in the measured structure from which it began. The calculation leaves out thermal and zero-point expansion."]}, "run_times": {"this_property": ["HSE06 single point with band energies (64 atoms, 12 k-points, bands at 7 k-points): 41 s on 32 vCPUs (AMD EPYC).", "r²SCAN single point, 2 runs (64 atoms): 12 s (18 k-points) and 35 s (80 k-points) on 16 vCPUs (AMD EPYC).", "r²SCAN single point with band energies, 2 runs (64 atoms, 18 k-points): 26 s (bands at 45 k-points) and 35 s (bands at 65 k-points) on 16 vCPUs (AMD EPYC).", "r²SCAN+SOC single point with band energies (64 atoms, 18 k-points, with a search for the band edges over many further k-points): 34 s on 16 vCPUs (AMD EPYC).", "Together these used 60 vCPU-minutes.", "Of these, the runs added for a study of the band edges with spin–orbit coupling (methods run: r²SCAN, r²SCAN+SOC) used 38 vCPU-minutes.", "A calculation may also rest on runs that weren't added for it."]}}